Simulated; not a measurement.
{"formula": "Fe6Al2B", "space_group": "P-62m", "property": "magnetic moments under pressure", "method": {"name": "r²SCAN, from cells of slightly less and more volume with the shape and atoms relaxed, at 0 K", "program": "dft", "known_error": "In our tests of r²SCAN on three strongly magnetic metals, the net moment's fall with pressure was within 12% of the measured one in two of them, but three times too small in YFe₂, and in 29 crystals whose d ln m/d ln V was 1 or more, another meta-GGA found no magnetic order in half, and typically differed by a factor of two in the rest."}, "notes": ["The remaining notes are on the crystal's structure and ground state.", "r²SCAN puts the magnetic metals Cr, Fe and Co too low in energy beside many of their compounds, so one that has been made can seem unstable, most of all where that element is among its competing phases.", "r²SCAN can give a metal moments that are too large, or that the real one lacks, and can choose the wrong order."], "structure": {"cell": {"a": 6.435, "c": 2.892}, "sites": [["Fe", "3f", 0.2391, 0, 0], ["Fe", "3g", 0.6386, 0, 0.5], ["Al", "2c", "1/3", "2/3", 0], ["B", "1b", 0, 0, 0.5]], "relaxed_in": "r²SCAN", "starting_structure": "a calculated one from the Alexandria database"}, "values": {"log_moment_slope_with_log_volume": 0.67, "hydrostatic_bulk_modulus_GPa": 149}, "ground_state": {"method": "r²SCAN", "program": "dft", "energy_above_hull_meV_per_atom": 64, "magnetic_order": "ferromagnetic"}, "notes_on_the_results": {"notes": ["With 2% less and more volume (steps of 0.02 in ln V), and the shape and atoms relaxed, in the same magnetic order, the pressure changes by +3.12 and −2.84 GPa, which is a bulk modulus of 149 GPa. Each 1% of volume changes a by 0.33% and c by 0.33%.", "The integral of the spin density's size, which is 1.87 μB per atom, changes by −1.35% when squeezed and by +1.31% when stretched, so d ln m/d ln V is 0.67. The net moment changes by −0.187 and +0.182 μB per formula unit."]}, "run_times": {"this_property": ["r²SCAN relaxation in a fixed cell, 7 runs (9 atoms, 1,088 k-points, spin-polarised): from 16 s (1 step) to 60 s (3 steps) on 16 vCPUs (AMD EPYC), summing to 3.5 min."]}}